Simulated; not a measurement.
{"formula": "SrCuZn6", "space_group": "P4/mmm", "property": "Bader charges", "method": {"name": "r²SCAN, with Bader's analysis of the density", "program": "our DFT code", "known_error": "In our tests on over 100 crystals, our DFT code's and VASP's mean charges of an element differed by 0.01 e in the median, and by about 0.3 e at most, in perchlorates, where our DFT code's match a calculation with all the electrons."}, "notes": ["Sites are numbered by element in the order of the structure's list, and are given only where an element's atoms differ by 0.05 e or more.", "A Bader charge is not an oxidation state: in a salt it's usually smaller, and in an alloy it also counts how the atoms share the space.", "Our own script averages the atoms' charges, and gives any maximum of the density on a bond between two like atoms of a non-metal or metalloid to those atoms.", "Electrons between the atoms, as in an electride, count as an atom's unless the density has a maximum there."], "structure": {"cell": {"a": 4.229, "c": 8.112}, "sites": [["Sr", "1a", 0, 0, 0], ["Cu", "1b", 0, 0, 0.5], ["Zn", "2h", 0.5, 0.5, 0.1579], ["Zn", "4i", 0, 0.5, 0.339]], "relaxed_in": "r²SCAN", "starting_structure": "a calculated one from the Alexandria database"}, "values": {"mean_charges_e": {"Sr": 1.35, "Cu": -0.39, "Zn": -0.16}, "charges_of_unlike_sites_e": {"Zn1": -0.43, "Zn2": -0.02}, "mean_basin_volumes_Å3": {"Sr": 19.0, "Cu": 15.3, "Zn": 18.5}}, "ground_state": {"method": "r²SCAN", "program": "our DFT code", "energy_above_hull_meV_per_atom": 110, "magnetic_order": "none"}, "run_times": {"this_property": ["Our DFT code, r²SCAN single point with Bader charges (8 atoms, 576 k-points): 35 s on 4 vCPUs (Intel Xeon)."]}}